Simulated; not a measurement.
{"series": "Ions by the loss of NHMe2 from Ga(NHMe2)X3, in the gas", "what_changes": "the ligand X", "about": "These values are gathered from the members' own records, and the series may have further members that aren't given here. A pair of members is compared in the methods that have both. The methods disagree on it if two put it in opposite orders, each by more than any stated margin, and it's otherwise too close to tell if one is within that margin. Signs are counted likewise. A percentage is null where the mean size is within the margin. Agreement between methods doesn't show that they're right.", "quantities": [{"quantity": "the threshold at 0 K of dissociative ionisation, in eV", "methods_and_checks": ["A threshold is the least energy that an electron has to bring for the parts at rest, with no barrier or resonance calculated, and a negative one means that the step gives out energy. Single points in PySCF, in a triple-zeta basis with diffuse functions (quadruple zeta for CCSD(T)), on ωB97X-D3(BJ) structures, with a shared spin–orbit shift and, unless the value is vertical, zero-point energy. A member may never have been made. Each ion has the lowest form that any start reached. Other isomers weren't searched for, and may lie lower. The check that follows covers only the members that are marked as within it. On 16 measured thresholds of dissociative ionisation (of halomethanes, three hydrides and three carbonyls), ωB97M-V is off by a mean of 0.25 eV (2.1%), which passes the limit of 3% that was set beforehand, as do its trends."], "members": [{"member": "e⁻ + GaH3(NHMe2) → GaH3⁺ (as loosely held pieces) + HNMe2 + 2 e⁻ (X = H)", "note": "GaH3⁺ has 1 stretched or broken Ga–H bond (2.17 Å). Without the long bond, its pieces are GaH2 (Hirshfeld charge +0.82) and H (Hirshfeld charge +0.18). So this value isn't comparable with an intact ion's.", "ωB97M-V": 11.27, "PBE0-D3(BJ)": 11.14, "r²SCAN-D4": 11.26, "B2GP-PLYP-D3(BJ)": 11.22, "CCSD(T)": 11.4}, {"member": "e⁻ + GaMe3(NHMe2) → GaMe3⁺ + HNMe2 + 2 e⁻ (X = Me)", "ωB97M-V": 9.43, "PBE0-D3(BJ)": 9.28, "r²SCAN-D4": 9.23, "B2GP-PLYP-D3(BJ)": 9.43, "CCSD(T)": 9.61}, {"member": "e⁻ + GaF3(NHMe2) → GaF3⁺ + HNMe2 + 2 e⁻ (X = F)", "note": "ωB97M-V is 0.44 eV from CCSD(T) for this value, so the main value is unsure.", "ωB97M-V": 15.65, "PBE0-D3(BJ)": 15.46, "r²SCAN-D4": 15.34, "B2GP-PLYP-D3(BJ)": 15.94, "CCSD(T)": 16.09}, {"member": "e⁻ + GaBr3(NHMe2) → GaBr3⁺ + HNMe2 + 2 e⁻ (X = Br)", "ωB97M-V": 11.92, "PBE0-D3(BJ)": 11.74, "r²SCAN-D4": 11.73, "B2GP-PLYP-D3(BJ)": 11.96, "CCSD(T)": 12.09}], "agreement": {"margin": 0.05, "all methods": {"on_each_member's_sign": {"agree": 4, "disagree": 0}, "on_each_pair's_order": {"agree": 6, "disagree": 0}}, "PBE0-D3(BJ) against ωB97M-V": {"on_each_member's_sign": {"agree": 4, "disagree": 0}, "on_each_pair's_order": {"agree": 6, "disagree": 0}, "mean_difference": -0.162, "mean_absolute_difference_as_percent_of_the_mean_size": 1.3, "mean_absolute_difference_in_changes_between_members_as_percent_of_their_mean_size": 1.1}, "r²SCAN-D4 against ωB97M-V": {"on_each_member's_sign": {"agree": 4, "disagree": 0}, "on_each_pair's_order": {"agree": 6, "disagree": 0}, "mean_difference": -0.177, "mean_absolute_difference_as_percent_of_the_mean_size": 1.5, "mean_absolute_difference_in_changes_between_members_as_percent_of_their_mean_size": 4.7}, "B2GP-PLYP-D3(BJ) against ωB97M-V": {"on_each_member's_sign": {"agree": 4, "disagree": 0}, "on_each_pair's_order": {"agree": 6, "disagree": 0}, "mean_difference": 0.07, "mean_absolute_difference_as_percent_of_the_mean_size": 0.8, "mean_absolute_difference_in_changes_between_members_as_percent_of_their_mean_size": 5.5}, "CCSD(T) against ωB97M-V": {"on_each_member's_sign": {"agree": 4, "disagree": 0}, "on_each_pair's_order": {"agree": 6, "disagree": 0}, "mean_difference": 0.23, "mean_absolute_difference_as_percent_of_the_mean_size": 1.9, "mean_absolute_difference_in_changes_between_members_as_percent_of_their_mean_size": 4.9}}}, {"quantity": "the threshold at 0 K of dissociative attachment, with the electron on what remains, in eV", "methods_and_checks": ["A threshold is the least energy that an electron has to bring for the parts at rest, with no barrier or resonance calculated, and a negative one means that the step gives out energy. Single points in PySCF, in a triple-zeta basis with diffuse functions (quadruple zeta for CCSD(T)), on ωB97X-D3(BJ) structures, with a shared spin–orbit shift and, unless the value is vertical, zero-point energy. A member may never have been made. Each ion has the lowest form that any start reached. Other isomers weren't searched for, and may lie lower. Thresholds of attachment aren't checked against measurements."], "members": [{"member": "e⁻ + GaH3(NHMe2) → GaH3⁻ + HNMe2 (X = H)", "ωB97M-V": 0.78, "PBE0-D3(BJ)": 0.69, "r²SCAN-D4": 0.65, "B2GP-PLYP-D3(BJ)": 0.87, "CCSD(T)": 0.81}, {"member": "e⁻ + GaMe3(NHMe2) → GaMe3⁻ + HNMe2 (X = Me)", "ωB97M-V": 1.05, "PBE0-D3(BJ)": 0.96, "r²SCAN-D4": 0.92, "B2GP-PLYP-D3(BJ)": 1.1, "CCSD(T)": 1.06}, {"member": "e⁻ + GaF3(NHMe2) → GaF3⁻ + HNMe2 (X = F)", "ωB97M-V": -0.03, "PBE0-D3(BJ)": -0.07, "r²SCAN-D4": -0.07, "B2GP-PLYP-D3(BJ)": 0.08, "CCSD(T)": 0.12}, {"member": "e⁻ + GaBr3(NHMe2) → GaBr3⁻ + HNMe2 (X = Br)", "ωB97M-V": -0.49, "PBE0-D3(BJ)": -0.53, "r²SCAN-D4": -0.6, "B2GP-PLYP-D3(BJ)": -0.36, "CCSD(T)": -0.36}], "agreement": {"margin": 0.05, "all methods": {"on_each_member's_sign": {"agree": 3, "disagree": 1}, "on_each_pair's_order": {"agree": 6, "disagree": 0}}, "PBE0-D3(BJ) against ωB97M-V": {"on_each_member's_sign": {"agree": 3, "disagree": 0, "too_close_to_tell": 1}, "on_each_pair's_order": {"agree": 6, "disagree": 0}, "mean_difference": -0.065, "mean_absolute_difference_as_percent_of_the_mean_size": 11.1, "mean_absolute_difference_in_changes_between_members_as_percent_of_their_mean_size": 3.7}, "r²SCAN-D4 against ωB97M-V": {"on_each_member's_sign": {"agree": 3, "disagree": 0, "too_close_to_tell": 1}, "on_each_pair's_order": {"agree": 6, "disagree": 0}, "mean_difference": -0.103, "mean_absolute_difference_as_percent_of_the_mean_size": 17.4, "mean_absolute_difference_in_changes_between_members_as_percent_of_their_mean_size": 5.3}, "B2GP-PLYP-D3(BJ) against ωB97M-V": {"on_each_member's_sign": {"agree": 3, "disagree": 0, "too_close_to_tell": 1}, "on_each_pair's_order": {"agree": 6, "disagree": 0}, "mean_difference": 0.095, "mean_absolute_difference_as_percent_of_the_mean_size": 16.2, "mean_absolute_difference_in_changes_between_members_as_percent_of_their_mean_size": 4.8}, "CCSD(T) against ωB97M-V": {"on_each_member's_sign": {"agree": 3, "disagree": 0, "too_close_to_tell": 1}, "on_each_pair's_order": {"agree": 6, "disagree": 0}, "mean_difference": 0.08, "mean_absolute_difference_as_percent_of_the_mean_size": 13.6, "mean_absolute_difference_in_changes_between_members_as_percent_of_their_mean_size": 9.6}}}]}